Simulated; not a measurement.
{"formula": "Ca3Mn2Si3O12", "space_group": "I4_1/a", "property": "surface energy and band edges", "of": {"face": "(1 0 1)", "terminations": ["2 O (out of Ca2Si2O4), with half a plane of O at 0.73 Å and O at 0.94 Å beneath it as cut", "half a plane of O, with O at 0.09 Å, Ca2Si2O2 (out of Ca2Si2O4) at 0.66 Å and 2 O at 0.94 Å beneath it as cut"]}, "method": {"name": "r²SCAN+U (U = 1.7 eV on Mn) on a slab", "program": "dft"}, "notes": ["The cut isn't flat, but goes round some atoms.", "The slab's two sides differ, so its energy and stress are their means, and any pair of numbers is in the order of the terminations.", "The slab is bare and stoichiometric. A learned potential (PET-OMat) chose its cut and starting positions, from which r²SCAN+U relaxed it, with its middle held.", "The remaining notes are on the crystal's structure and ground state.", "In our tests on oxides, the gap in r²SCAN with a U missed measured ones by 0.5 eV on average, and was about as often too wide as too narrow.", "r²SCAN+U can choose the wrong magnetic order, or give one to a crystal that really has none.", "With a U, an order of the d orbitals can distort a crystal far more than it really does."], "caution": "Some of these results are doubtful; see the notes after them.", "values": {"mean_surface_energy_J_per_m2": null, "ionisation_energy_eV": null, "electron_affinity_eV": null}, "structure": {"origin_choice": 2, "cell": {"a": 12.058, "c": 12.099}, "sites": [["Ca", "8e", 0, 0.25, 0.3726], ["Ca", "16f", 0.1251, 0.0025, 0.7502], ["Mn", "8c", 0, 0, 0], ["Mn", "8d", 0, 0, 0.5], ["Si", "4a", 0, 0.25, 0.125], ["Si", "4b", 0, 0.25, 0.625], ["Si", "16f", 0.1251, 0.4959, 0.7588], ["O", "16f", 0.0377, 0.4478, 0.8534], ["O", "16f", 0.0411, 0.0469, 0.3337], ["O", "16f", 0.0447, 0.1528, 0.0407], ["O", "16f", 0.0501, 0.3434, 0.5386], ["O", "16f", 0.1472, 0.0424, 0.5418], ["O", "16f", 0.1658, 0.4638, 0.0583]], "relaxed_in": "r²SCAN+U (U = 1.7 eV on Mn)", "starting_structure": "a calculated one from the Materials Project", "slab": {"atoms": 240, "thickness_A": 25.6, "surface_cell": {"a": 10.45, "b": 10.45, "gamma": 109.6}}}, "ground_state": {"method": "r²SCAN+U", "program": "dft", "energy_above_hull_meV_per_atom": 5, "magnetic_order": "antiferromagnetic"}, "notes_on_the_results": {"notes": ["More than 3.5 Å below the face, neighbouring atoms move 0.6 Å against each other as the slab relaxes, so it may no longer be a piece of this crystal. So its figures are unreliable, and none is given as a value.", "The cut breaks 11.7 Ca–O (2.32 to 2.58 Å), 3.9 Mn–O (1.94 to 2.16 Å) and 3.9 Si–O (1.63 to 1.66 Å) bonds per nm², for the two new faces together.", "In the slab's middle, the orbitals that have a U started from the crystal's own filling. Near its faces they went on from a thinner slab's, which had started from that too. The free atoms were slightly shaken. Some or all of the outer Mn ions ended in another filling than the crystal's. The outer ions' other fillings weren't searched, and one may lie lower.", "The remaining notes are on the crystal's structure and ground state.", "The crystal's relaxation began in space group Ia-3d with 80 atoms in the primitive cell, and didn't keep that symmetry."], "on_the_method": {"known_error": "None applies, since it gives no value."}}, "run_times": {"this_property": ["The learned potential PET-OMat, first guess at the structure, which DFT may not use (80 atoms): 20 s on 4 vCPUs (AMD EPYC).", "The learned potential PET-OMat, screening and relaxations of candidate slabs, 8 runs: from 11 s (at most 96 atoms) to 14 min (at most 200 atoms, 4 faces) on 16 vCPUs, summing to 38 min.", "r²SCAN+U single point, 24 runs (spin-polarised): from 23 s (80 atoms, 12 k-points) to 44 min (240 atoms, 9 k-points, cell with vacuum) on 16 vCPUs, summing to 3.5 h.", "r²SCAN+U single point, 5 runs (240 atoms, spin-polarised, cell with vacuum): from 39 min to 77 min (both of those: 36 k-points) on 32 vCPUs, summing to 5.0 h.", "r²SCAN+U relaxation in a fixed cell, 11 runs (spin-polarised): from 63 s (80 atoms, 12 k-points, 6 steps) to 13 min (160 atoms, 4 k-points, cell with vacuum, 12 steps) on 16 vCPUs, summing to 58 min.", "r²SCAN+U relaxation in a fixed cell, 3 runs (240 atoms, 9 k-points, spin-polarised, cell with vacuum): from 17 min (12 steps) to 29 min (10 steps) on 32 vCPUs, summing to 69 min.", "r²SCAN+U single point with band energies, 5 runs (spin-polarised): from 17 s (80 atoms, 2×2×2 k-mesh, bands at 1 k-point) to 44 min (240 atoms, 9 k-points, bands at 14 k-points, cell with vacuum) on 16 vCPUs, summing to 2.4 h.", "HSE06 single point with band energies (80 atoms, 4 k-points, bands at 2 k-points, spin-polarised): 1.7 min on 32 vCPUs (Intel Xeon).", "HSE06 single point (160 atoms, 4 k-points, spin-polarised, cell with vacuum): 8.1 h on 32 vCPUs (Intel Xeon).", "HSE06 single point, out of memory (160 atoms, 4 k-points, spin-polarised, cell with vacuum): 56 s on 16 vCPUs (AMD EPYC).", "Together these used 577 vCPU-hours.", "These runs were for 5 cuts of its faces together."]}}